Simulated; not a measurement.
{"formula": "MnCu6Al", "space_group": "P-6m2", "property": "plasma frequency and Fermi velocity", "method": {"name": "r²SCAN", "program": "The DFT code and BoltzTraP2 26.3.1", "known_error": "In our tests on 28 metals, its plasma frequencies missed the measured ones by 13% in the median and were mostly too high, most of all in the magnets Fe and FeSn, at 1.7 and 2.6 times the measured."}, "notes": ["BoltzTraP2 interpolated the bands from 3357 irreducible k-points. The sums over the Fermi surface are at 300 K, without spin–orbit coupling. The plasma frequency is Drude's, unscreened. All electrons are taken to have one mean free path λ, which isn't calculated. Correlations that make electrons heavier are left out.", "These are the figures of the magnetic order that is given, and can change much with that order.", "The remaining notes are on the crystal's structure and ground state.", "r²SCAN can give a metal moments that are too large, or that the real one lacks, and can choose the wrong order."], "caution": "The crystal's structure or ground state is in some doubt; see the notes after the results.", "structure": {"cell": {"a": 5.165, "c": 4.224}, "sites": [["Mn", "1a", 0, 0, 0], ["Cu", "3j", 0.5015, 0.4985, 0], ["Cu", "3k", 0.8308, 0.1692, 0.5], ["Al", "1d", "1/3", "2/3", 0.5]], "relaxed_in": "r²SCAN", "starting_structure": "a calculated one from the Alexandria database"}, "values": {"plasma_frequency_eV": 4.12, "rms_fermi_velocity_1e5_m_per_s": 5.15, "resistivity_times_mean_free_path_1e-16_ohm_m2": 16.5, "lowest_plasma_frequency_eV": 3.73, "highest_plasma_frequency_eV": 4.3, "resistivity_times_mean_free_path_along_best_axis_1e-16_ohm_m2": 15.5, "resistivity_times_mean_free_path_along_worst_axis_1e-16_ohm_m2": 18.8}, "ground_state": {"method": "r²SCAN", "program": "dft", "energy_above_hull_meV_per_atom": 25, "magnetic_order": "antiferromagnetic"}, "notes_on_the_results": {"notes": ["The plasma frequency is 4.30 eV in the ab plane and 3.73 along c, with a root mean square of 4.12. On their own k-mesh, these sums have 0.30 states per eV and atom at the Fermi level.", "The resistivity times λ is 15.5 × 10⁻¹⁶ Ω m² in the ab plane and 18.8 along c, with a harmonic mean of 16.5.", "The remaining notes are on the crystal's structure and ground state.", "A non-collinear magnetic order, of which none was calculated, is likely to be lower.", "In its magnetic order, a distortion strains the crystal by up to 0.4% and shifts atoms by up to 0.02 Å, which is averaged out in the structure that is given."]}, "run_times": {"this_property": ["r²SCAN single point with band energies, 29 runs (16 atoms, 500 k-points, spin-polarised): from 53 s (bands at 71 k-points) to 1.7 min (bands at 280 k-points) on 16 vCPUs (AMD EPYC), summing to 41 min.", "BoltzTraP2, band interpolation and Boltzmann transport, 4 runs (16 atoms, 14 bands): from 8 s (71 irreducible k-points) to 23 s (1,352 irreducible k-points) on 4 vCPUs (AMD EPYC), summing to 54 s.", "BoltzTraP2, band interpolation and Boltzmann transport (16 atoms, 14 bands, 3,357 irreducible k-points): 41 s on 32 vCPUs (AMD EPYC).", "Together these used 11 vCPU-hours."]}}